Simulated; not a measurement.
{"material": "Zr2Ga", "space_group": "I4/mcm (140)", "method": "Plane-wave PAW DFT in our DFT code, on a perfect, fully ordered crystal, which may really be disordered, or stable only at another pressure or temperature. The main method, r²SCAN, relaxed it at 0 K within its space group, and searched its primitive cell for a lower electronic or magnetic state. Its Fermi surface is in r²SCAN, PBEsol, LAK (the meta-GGA of Lebeda, Aschebrock and Kümmel), HSE06 and r²SCAN with spin–orbit coupling, all from that structure and any moments, with no further search. Spin–orbit coupling is left out unless it's named. The interpolated bands were cut into sheets at a row of energies, for a thermal mean at 295 K, and Chambers's formula was summed over the electrons' semiclassical orbits on them, without magnetic breakdown. Except in any section on phonons, the scattering isn't calculated. Every state is assumed to have either the same mean free path λ or the same relaxation time, whose size then cancels from the weak-field Hall coefficient. In r²SCAN, PBEsol, LAK, HSE06 and r²SCAN with spin–orbit coupling the sheets are the program's coarser ones, since the run with the usual ones failed. The Hall tensors for assumed scattering in r²SCAN, PBEsol, LAK, HSE06 and r²SCAN with spin–orbit coupling, at 295 K, and any bands' parts of them, come instead from further runs, in which our own code summed the weak-field limit of Chambers's formula over the sheets' triangles, with no orbits. Those sheets were cut at the usual accuracy, though in PBEsol, LAK, HSE06 and r²SCAN with spin–orbit coupling without the program's optional refinement.", "definitions": "The Hall tensor R is that of E = (R B) × J, and is negative for electrons. Its mean is a third of its trace. The Hall density is 1/|eR|, from that mean, and counts the carriers only for a single round pocket. ρλ is the resistivity times an equal path, and its mean is that of the mean conductivity. The Hall mobility is the size of the mean R over the mean resistivity, so in an anisotropic metal it mixes directions. It's left out where the anisotropy is extreme, or puts it above the mobility for every choice of axes. The ballistic conductance is per area of the named plane. x lies along a, y in the plane of a and b, and z at right angles to both.", "tests": "Our tests, as shares of a Hall tensor's largest component (or of 0.5e-10 m³/C, if that is more), for assumed scattering: in the main method, finer meshes and sheets moved about 4,000 metals' tensors at 0 K by a median 0.3%, about one in 100 by over 10%, and the worst by 56%. Our own sum over the triangles stands in for the orbits where the usual sheets failed, where ρλ differs over tenfold between directions, or where the tensors at 0 and 295 K lie very far apart. In PBEsol, VASP with BoltzTraP2 repeated 131 cells of up to 8 atoms within a median 2.5% for equal paths and 5% for equal times, though a tenth were over about 20% off, and the worst 73%. The finer settings moved the mean transverse magnetoresistance at 100 T nm by a median 0.3% of itself and up to 20%, where it's over 0.001%. HSE06's k-mesh is twice as coarse as the others', and neither it nor the phonons' meshes were tested.", "lab_check": "Our Hall coefficients missed their lab check, which was fixed beforehand for equal paths. In 15 nonmagnetic compounds at room temperature, two of them silicides and none an aluminide, the main method's differed from the measured ones by a median 59%, with one sign wrong, and 5 of 14 elements' signs were wrong too. For equal times the compounds' differed by 57%, with no sign wrong. With the phonons' own scattering they differed by 39%, with no sign wrong, in the 14 that gave a value. Most of the measurements are of films or were read off figures, and three doubtful ones were left out. Other studies of three of our worst misses, which we looked for only afterwards, differ from those used by up to tenfold and lie nearer to ours, so these figures may overstate our errors up to twofold.", "series": ["The Ga–Zr system: Hall coefficients", "Crystals in I4/mcm with 4 Zr and 2 X in the primitive cell: Hall coefficients"], "doubts": ["Some of these results are doubtful; see the notes after them."], "with_the_phonons'_scattering": {"method": "The linearised Boltzmann equation was solved at 295 K, at each functional's own 0 K lattice and without spin–orbit coupling, with harmonic phonons and their couplings from density-functional perturbation theory. It leaves out thermal expansion, anharmonicity, defects and all other scattering. The mean free path is ρλ over the resistivity, averaged over three axes.", "by_method": {"r²SCAN": {"Hall_coefficient_1e-10_m3_C": {"field along a": 0.61, "field along c": 3.2, "mean": 1.47}, "resistivity_uohm_cm": {"along a": 47.9, "along c": 25.2, "mean": 36.8}, "mean_free_path_nm": 3.26, "Hall_mobility_cm2_V_s": 4.0, "cell_lengths_A": [6.704, 6.704, 5.438]}}, "the_resistivity's_lab_check": "This method missed its lab check. At room temperature the main method differed from the measured phonon-limited resistivities of 10 compounds by a factor of 1.6 on average (7 too low). Studies of one compound can differ by 70%. It differed from 16 less certain values, most of which include defects' resistance, by a factor of 1.9 on average (15 too low)."}, "Hall_coefficient_at_295_K_for_assumed_scattering_1e-10_m3_C": {"r²SCAN": {"equal_mean_free_paths": {"field along a": 0.75, "field along c": 3.5, "mean": 1.67}, "equal_relaxation_times": {"field along a": 1.05, "field along c": 4.04, "mean": 2.04}}, "PBEsol": {"equal_mean_free_paths": {"field along a": 1.33, "field along c": 3.65, "mean": 2.1}, "equal_relaxation_times": {"field along a": 1.22, "field along c": 3.77, "mean": 2.07}}, "LAK": {"equal_mean_free_paths": {"field along a": 0.389, "field along c": 3.52, "mean": 1.43}, "equal_relaxation_times": {"field along a": 0.969, "field along c": 3.95, "mean": 1.96}}, "HSE06": {"equal_mean_free_paths": {"field along a": 0.546, "field along c": 4.39, "mean": 1.83}, "equal_relaxation_times": {"field along a": 1.0, "field along c": 4.45, "mean": 2.15}}, "r²SCAN with spin–orbit coupling": {"equal_mean_free_paths": {"field along a": 0.733, "field along c": 3.65, "mean": 1.71}, "equal_relaxation_times": {"field along a": 1.09, "field along c": 4.01, "mean": 2.06}}}, "its_mean_for_equal_paths": {"sign": "All 5 methods with a value have it positive, though they share that assumption.", "range_across_methods_1e-10_m3_C": 0.67, "as_percent_of_their_mean_size": 38.0}, "from_that_mean": {"r²SCAN": {"sign": "as of holes", "Hall_density_1e22_per_cm3": 3.75, "Hall_density_per_atom": 0.763, "Hall_mobility_for_each_nm_of_path_cm2_V_s": 1.36}, "PBEsol": {"sign": "as of holes", "Hall_density_1e22_per_cm3": 2.97, "Hall_density_per_atom": 0.605, "Hall_mobility_for_each_nm_of_path_cm2_V_s": 1.73}, "LAK": {"sign": "as of holes", "Hall_density_1e22_per_cm3": 4.36, "Hall_density_per_atom": 0.887, "Hall_mobility_for_each_nm_of_path_cm2_V_s": 1.15}, "HSE06": {"sign": "as of holes", "Hall_density_1e22_per_cm3": 3.42, "Hall_density_per_atom": 0.696, "Hall_mobility_for_each_nm_of_path_cm2_V_s": 1.46}, "r²SCAN with spin–orbit coupling": {"sign": "as of holes", "Hall_density_1e22_per_cm3": 3.66, "Hall_density_per_atom": 0.745, "Hall_mobility_for_each_nm_of_path_cm2_V_s": 1.38}}, "by_band_in_r²SCAN_for_equal_paths": {"about": "The bands near the Fermi level, upwards in energy, but for those with next to no part. Two that a screw axis sticks together on a face of the zone count as one.", "bands": [{"percent_of_the_conductivity": 3.0, "part_of_the_mean_Hall_coefficient_1e-10_m3_C": 0.475}, {"percent_of_the_conductivity": 8.4, "part_of_the_mean_Hall_coefficient_1e-10_m3_C": 0.981}, {"percent_of_the_conductivity": 48.3, "part_of_the_mean_Hall_coefficient_1e-10_m3_C": 2.61}, {"percent_of_the_conductivity": 40.3, "part_of_the_mean_Hall_coefficient_1e-10_m3_C": -2.4}]}, "magnetoresistance": {"about": "The rise of the resistivity in a field, in % and to no finer than 0.001, for equal paths. It depends only on the field times the path. A mean is over fields and currents along x, y and z. These values have no lab check.", "transverse_mean": {"r²SCAN": {"100 T nm": 3.2, "1000 T nm": 59.0}, "PBEsol": {"100 T nm": 3.4, "1000 T nm": 66.0}, "LAK": {"100 T nm": 3.1, "1000 T nm": 56.0}, "HSE06": {"100 T nm": 3.1, "1000 T nm": 55.0}, "r²SCAN with spin–orbit coupling": {"100 T nm": 3.1, "1000 T nm": 59.0}}, "longitudinal_mean": {"r²SCAN": {"100 T nm": 1.5, "1000 T nm": 23.0}, "PBEsol": {"100 T nm": 1.7, "1000 T nm": 24.0}, "LAK": {"100 T nm": 1.4, "1000 T nm": 22.0}, "HSE06": {"100 T nm": 1.3, "1000 T nm": 22.0}, "r²SCAN with spin–orbit coupling": {"100 T nm": 1.4, "1000 T nm": 22.0}}, "in_r²SCAN_at_100_T_nm": {"field along x": {"current along x": 2.0, "current along y": 2.9, "current along z": 2.7}, "field along y": {"current along x": 2.9, "current along y": 2.0, "current along z": 2.7}, "field along z": {"current along x": 4.0, "current along y": 4.0, "current along z": 0.58}}}, "Fermi_surface": {"r²SCAN": {"rho_lambda_1e-16_ohm_m2": {"along a": 14.8, "along c": 9.2, "mean": 12.3}, "mean_speed_1e5_m_s": 4.16, "ballistic_conductance_1e15_S_m2": {"(001)": 0.67, "(100)": 0.524, "(110)": 0.516, "(101)": 0.681, "(111)": 0.648}}, "PBEsol": {"rho_lambda_1e-16_ohm_m2": {"along a": 14.5, "along c": 9.09, "mean": 12.1}, "mean_speed_1e5_m_s": 3.85, "ballistic_conductance_1e15_S_m2": {"(001)": 0.684, "(100)": 0.532, "(110)": 0.526, "(101)": 0.689, "(111)": 0.656}}, "LAK": {"rho_lambda_1e-16_ohm_m2": {"along a": 15.1, "along c": 9.29, "mean": 12.5}, "mean_speed_1e5_m_s": 4.25, "ballistic_conductance_1e15_S_m2": {"(001)": 0.658, "(100)": 0.513, "(110)": 0.504, "(101)": 0.673, "(111)": 0.638}}, "HSE06": {"rho_lambda_1e-16_ohm_m2": {"along a": 15.4, "along c": 9.07, "mean": 12.5}, "mean_speed_1e5_m_s": 4.81, "ballistic_conductance_1e15_S_m2": {"(001)": 0.667, "(100)": 0.504, "(110)": 0.495, "(101)": 0.678, "(111)": 0.641}}, "r²SCAN with spin–orbit coupling": {"rho_lambda_1e-16_ohm_m2": {"along a": 14.9, "along c": 9.22, "mean": 12.4}, "mean_speed_1e5_m_s": 4.15, "ballistic_conductance_1e15_S_m2": {"(001)": 0.668, "(100)": 0.519, "(110)": 0.511, "(101)": 0.678, "(111)": 0.644}}}, "at_0_K": {"Hall_coefficient_1e-10_m3_C": {"r²SCAN": {"equal_mean_free_paths": {"field along a": 1.5, "field along c": 4.5, "mean": 2.5}, "equal_relaxation_times": {"field along a": 1.16, "field along c": 4.71, "mean": 2.35}}}, "largest_change_of_a_component_with_finer_meshes_and_sheets_in_r²SCAN": {"equal_mean_free_paths": {"1e-10_m3_C": 0.016, "percent_of_the_largest_component": 0.3}, "equal_relaxation_times": {"1e-10_m3_C": 0.016, "percent_of_the_largest_component": 0.3}}}, "copper_calculated_likewise": {"Hall_coefficient_at_295_K_1e-10_m3_C": {"with_the_phonons'_scattering": {"r²SCAN": -0.399, "PBEsol": -0.389, "RPBE": -0.477}, "equal_mean_free_paths": {"r²SCAN": -0.357, "PBEsol": -0.358, "LAK": -0.35, "HSE06": -0.375}, "equal_relaxation_times": {"r²SCAN": -0.452, "PBEsol": -0.453, "LAK": -0.444, "HSE06": -0.472}}, "transverse_magnetoresistance_at_100_T_nm_percent": {"r²SCAN": 0.027, "PBEsol": 0.027, "LAK": 0.027, "HSE06": 0.028}}, "structure_in_r²SCAN": {"conventional_cell": {"lengths_A": [6.7037, 6.7037, 5.4379], "angles_deg": [90.0, 90.0, 90.0]}, "primitive_vectors_A": [[-3.3518, 3.3518, 2.719], [3.3518, -3.3518, 2.719], [3.3518, 3.3518, -2.719]], "fractional_sites": [["Zr", 0.654, 0.154, 0.8079], ["Zr", 0.346, 0.846, 0.1921], ["Zr", 0.154, 0.346, 0.5], ["Zr", 0.846, 0.654, 0.5], ["Ga", 0.25, 0.25, 0.0], ["Ga", 0.75, 0.75, 0.0]]}, "notes_on_the_results": {"doubts": ["In HSE06 the program warned of a possible lower state, with a gap or unpaired spins, though true metals can get that warning too. None was searched for."]}, "run_times": ["r²SCAN relaxation of the crystal, with a search for lower electronic states, in our DFT code (6 atoms): 409 s on 32 vCPUs (Intel Xeon).", "r²SCAN Fermi sheets at 295 K, with their orbits in a magnetic field, in our DFT code, in which at least one calculation stopped for want of memory: 30 s on 16 vCPUs (AMD EPYC).", "r²SCAN Fermi sheets at 295 K, with their orbits in a magnetic field, in our DFT code (6 atoms): 73 s on 16 vCPUs (AMD EPYC).", "r²SCAN Fermi sheets at 0 K, with their orbits in a magnetic field, in our DFT code, 2 runs (6 atoms): 35 to 63 s each on 16 vCPUs (AMD EPYC, Intel Xeon).", "PBEsol Fermi sheets at 295 K, with their orbits in a magnetic field, in our DFT code, in which at least one calculation stopped for want of memory: 24 s on 16 vCPUs (AMD EPYC).", "PBEsol Fermi sheets at 295 K, with their orbits in a magnetic field, in our DFT code (6 atoms): 42 s on 16 vCPUs (AMD EPYC).", "LAK Fermi sheets at 295 K, with their orbits in a magnetic field, in our DFT code, in which at least one calculation stopped for want of memory: 24 s on 16 vCPUs (AMD EPYC).", "LAK Fermi sheets at 295 K, with their orbits in a magnetic field, in our DFT code (6 atoms): 70 s on 16 vCPUs (Intel Xeon).", "HSE06 Fermi sheets at 295 K, with their orbits in a magnetic field, in our DFT code, in which at least one calculation stopped for want of memory: 72 s on 16 vCPUs (Intel Xeon).", "HSE06 Fermi sheets at 295 K, with their orbits in a magnetic field, in our DFT code (6 atoms): 77 s on 16 vCPUs (Intel Xeon).", "r²SCAN with spin–orbit coupling Fermi sheets at 295 K, with their orbits in a magnetic field, in our DFT code, in which at least one calculation stopped for want of memory: 63 s on 16 vCPUs (AMD EPYC).", "r²SCAN with spin–orbit coupling Fermi sheets at 295 K, with their orbits in a magnetic field, in our DFT code (6 atoms): 142 s on 16 vCPUs (AMD EPYC 9755).", "r²SCAN phonons and their Hall coefficient, in our DFT code (6 atoms): 2,448 s on 32 vCPUs (Intel Xeon).", "r²SCAN Fermi sheets at 295 K, for the sum over their triangles, in our DFT code (6 atoms): 452 s on 16 vCPUs (Intel Xeon).", "PBEsol Fermi sheets at 295 K, for the sum over their triangles, in our DFT code (6 atoms): 38 s on 16 vCPUs (AMD EPYC).", "LAK Fermi sheets at 295 K, for the sum over their triangles, in our DFT code (6 atoms): 23 s on 16 vCPUs (AMD EPYC).", "HSE06 Fermi sheets at 295 K, for the sum over their triangles, in our DFT code (6 atoms): 90 s on 16 vCPUs (Intel Xeon).", "r²SCAN with spin–orbit coupling Fermi sheets at 295 K, for the sum over their triangles, in our DFT code (6 atoms): 128 s on 16 vCPUs (Intel Xeon)."]}